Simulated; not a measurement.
{"formula": "Ag2Sn2Te3", "space_group": "P2_1/c", "property": "plasma frequency and Fermi velocity", "method": {"name": "r²SCAN+rVV10", "program": "The DFT code and BoltzTraP2 26.3.1", "known_error": "In our tests on 28 metals, its plasma frequencies missed the measured ones by 13% in the median and were mostly too high, most of all in the magnets Fe and FeSn, at 1.7 and 2.6 times the measured."}, "notes": ["BoltzTraP2 interpolated the bands from 395 irreducible k-points. The sums over the Fermi surface are at 300 K, without spin–orbit coupling. The plasma frequency is Drude's, unscreened. All electrons are taken to have one mean free path λ, which isn't calculated. Correlations that make electrons heavier are left out.", "The remaining notes are on the crystal's structure and ground state.", "r²SCAN+rVV10 puts Cu's and Ag's filled d levels too high, so such a compound's gap is typically 0.6 to 1.1 eV too narrow, and can close."], "caution": "Some of these results are doubtful; see the notes after them.", "structure": {"cell": {"a": 6.753, "b": 8.701, "c": 7.763, "beta": 117.31}, "sites": [["Ag", "4e", 0.4363, 0.1338, 0.0632], ["Sn", "4e", 0.1346, 0.6799, 0.875], ["Te", "2a", 0, 0, 0], ["Te", "4e", 0.3095, 0.0868, 0.6527]], "relaxed_in": "r²SCAN+rVV10", "starting_structure": "a calculated one from the Alexandria database"}, "values": {"plasma_frequency_eV": 0.97, "rms_fermi_velocity_1e5_m_per_s": 4.59, "resistivity_times_mean_free_path_1e-16_ohm_m2": 247, "lowest_plasma_frequency_eV": 0.81, "highest_plasma_frequency_eV": 1.1, "resistivity_times_mean_free_path_along_best_axis_1e-16_ohm_m2": 201, "resistivity_times_mean_free_path_along_worst_axis_1e-16_ohm_m2": 331}, "ground_state": {"method": "r²SCAN+rVV10", "program": "dft", "energy_above_hull_meV_per_atom": 103, "magnetic_order": "none"}, "notes_on_the_results": {"notes": ["The plasma frequency is 1.10 eV along b, 0.98 along a and 0.81 normal to the ab plane, with a root mean square of 0.97. On their own k-mesh, these sums have 0.050 states per eV and atom at the Fermi level.", "The resistivity times λ is 201 × 10⁻¹⁶ Ω m² along b, 241 along a and 331 normal to the ab plane, with a harmonic mean of 247.", "In this method it has few carriers, whose number rests on a slight overlap of the bands, so these figures are only rough."]}, "run_times": {"this_property": ["r²SCAN+rVV10 single point with band energies, 5 runs (14 atoms, 120 k-points): from 15 s (bands at 64 k-points) to 41 s (bands at 395 k-points) on 16 vCPUs (AMD EPYC), summing to 2.6 min.", "BoltzTraP2, band interpolation and Boltzmann transport, 3 runs (14 atoms, 4 bands): from 2 s (64 irreducible k-points) to 3 s (395 irreducible k-points) on 4 vCPUs (Intel Xeon), summing to 7 s.", "Together these used 42 vCPU-minutes."]}}